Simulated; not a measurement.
{"formula": "Ti4VSiSb2", "space_group": "I4/mcm", "property": "orbital make-up of the electronic states", "method": {"name": "r²SCAN, with Löwdin's projections of the states", "program": "our DFT code", "known_error": "In our tests on 61 crystals, our DFT code and VASP agreed within 0.05 eV on a centre and 1 point on a share nine times in ten, but another choice of orbitals often changes a share by 10 to 60% of itself, and typically moves a centre by 0.1 eV, or by 0.3 for an early metal's d and 0.7 for a metal's p."}, "notes": ["Our DFT code projects the states on free atoms' orbitals, made orthogonal by Löwdin's method, and our own script averages over energy, so counts and shares are approximate.", "A shell's centre is the mean energy of the middle 80% of its filled states, over all its element's atoms, and its marks are the means around their 10% and 90% points. Its count includes its share of the bonds, so a formally empty shell has one too.", "Energies are from the Fermi level, and states are counted down to −17 eV. A shell may have gaps between its marks, so its centre is a mean and needn't be a level. Weight in a distant band can pull a mark far out, and the centre too.", "Densities of states are of both spins, and are converged to about 5%, except beside narrow peaks and in dips. Those at the Fermi level are averaged over about 0.1 eV, so beside a steep edge they take in its tail.", "The rest of the states lies in shells that aren't named, such as most elements' outer s, or in no orbital, as between the atoms. Most metals' empty p shells aren't projected on, so their neighbours' counts and shares take in part of that weight.", "These states are calculated without spin–orbit coupling, which would split Sb 5p."], "caution": "The crystal's structure or ground state is in some doubt; see the notes after the results.", "structure": {"cell": {"a": 10.336, "c": 5.064}, "sites": [["Ti", "16k", 0.0743, 0.2101, 0], ["V", "4b", 0, 0.5, 0.25], ["Si", "4a", 0, 0, 0.25], ["Sb", "8h", 0.1615, 0.6615, 0]], "relaxed_in": "r²SCAN", "starting_structure": "a calculated one, made by putting other elements into a structure from the Materials Project or the Crystallography Open Database and relaxing it with the learned potential PET-OMat"}, "values": {"filled_shells": {"Ti 3d": {"electrons_per_atom": 3.1, "centre_eV": -1.69, "lower_mark_eV": -4.9, "upper_mark_eV": -0.3}, "V 3d": {"electrons_per_atom": 4.1, "centre_eV": -1.71, "lower_mark_eV": -4.0, "upper_mark_eV": -0.5}, "Si 3p": {"electrons_per_atom": 3.1, "centre_eV": -3.73, "lower_mark_eV": null, "upper_mark_eV": -2.0}, "Sb 5s": {"electrons_per_atom": 1.5, "centre_eV": -10.6, "lower_mark_eV": -11.5, "upper_mark_eV": -8.2}, "Sb 5p": {"electrons_per_atom": 3.8, "centre_eV": -4.01, "lower_mark_eV": -5.8, "upper_mark_eV": -2.4}}, "states_at_the_fermi_level_per_eV_per_atom": 0.8, "mean_states_per_eV_per_atom_in_ranges_from_the_fermi_level": {"−1.5 to 0 eV": 0.87, "−0.3 to 0 eV": 0.6, "0 to 0.3 eV": 0.88, "0 to 1.5 eV": 0.89}, "shares_at_the_fermi_level_percent": {"Ti 3d": 75, "V 3d": 15, "Sb 5p": 3, "Si 3p": 1, "the rest": 6}, "states_at_the_fermi_level_per_eV_per_atom_of_its_element": {"Ti 3d": 1.19, "V 3d": 0.97, "Si 3p": 0.061, "Sb 5s": 0.011, "Sb 5p": 0.091}}, "ground_state": {"method": "r²SCAN", "program": "our DFT code", "energy_above_hull_meV_per_atom": 0, "magnetic_order": "antiferromagnetic"}, "notes_on_the_results": {"notes": ["Part of Si 3p lies far down, among the s bands, which pull its lower mark down to −7.4 eV, so that isn't given as a value.", "Within 1.5 eV of the Fermi level the density of states, per eV and atom and averaged over about 0.1 eV, is highest (1.67) at the upper end of that range. Within 1.5 eV of the Fermi level it is lowest (0.51) at −0.20 eV.", "The remaining notes are on the crystal's structure and ground state.", "Only some starts reach its moments, and DFT often gives such a metal moments that the real one lacks, so this one's may not be real."]}, "run_times": {"this_property": ["Our DFT code, r²SCAN single point with density of states (32 atoms, 192 k-points, 980-point k-mesh for the density of states, spin-polarised): 5.1 min on 16 vCPUs (AMD EPYC)."]}}